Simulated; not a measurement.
{"formula": "MgRh4Zn2Si", "space_group": "P4/mmm", "property": "Bader charges", "method": {"name": "r²SCAN, with Bader's analysis of the density", "program": "our DFT code", "known_error": "In our tests on over 100 crystals, our DFT code's and VASP's mean charges of an element differed by 0.01 e in the median, and by about 0.3 e at most, in perchlorates, where our DFT code's match a calculation with all the electrons."}, "notes": ["Sites are numbered by element in the order of the structure's list, and are given only where an element's atoms differ by 0.05 e or more.", "A Bader charge is not an oxidation state: in a salt it's usually smaller, and in an alloy it also counts how the atoms share the space.", "Our own script averages the atoms' charges, and gives any maximum of the density on a bond between two like atoms of a non-metal or metalloid to those atoms.", "Electrons between the atoms, as in an electride, count as an atom's unless the density has a maximum there."], "structure": {"cell": {"a": 4.199, "c": 6.038}, "sites": [["Mg", "1a", 0, 0, 0], ["Rh", "4i", 0, 0.5, 0.2656], ["Zn", "1b", 0, 0, 0.5], ["Zn", "1c", 0.5, 0.5, 0], ["Si", "1d", 0.5, 0.5, 0.5]], "relaxed_in": "r²SCAN", "starting_structure": "a calculated one from the Open Quantum Materials Database"}, "values": {"mean_charges_e": {"Mg": 1.6, "Rh": -0.8, "Zn": 0.42, "Si": 0.76}, "charges_of_unlike_sites_e": {"Zn1": 0.52, "Zn2": 0.32}, "mean_basin_volumes_Å3": {"Mg": 4.9, "Rh": 17.4, "Zn": 10.7, "Si": 10.5}}, "ground_state": {"method": "r²SCAN", "program": "our DFT code", "energy_above_hull_meV_per_atom": 6, "magnetic_order": "none"}, "run_times": {"this_property": ["Our DFT code, r²SCAN single point with Bader charges (8 atoms, 810 k-points): 22 s on 4 vCPUs (AMD EPYC)."]}}